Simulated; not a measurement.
{"formula": "Li2RuF6", "space_group": "P4_2/mnm", "property": "electronic permittivity and Born charges", "method": {"name": "HSE06 perturbation theory, with the ions held, on the structure from r²SCAN, in its magnetic order and averaged over that order's domains", "program": "dft", "known_error": "In our tests of HSE06 on 15 magnetic insulators, beside four in which it gave no value or didn't finish, the electronic permittivity was typically 6% from the measured one, and no crystal's mean error was much over 10%, except in two compounds of Eu, whose values were 20 and 51% too high, but no tested crystal had a moment on a 4d or 5d metal."}, "notes": ["The indices and the reflectance, at normal incidence, hold well below the gap and above the vibrations, and the polarisability is by Clausius and Mossotti's relation. A single permittivity is a mean over directions, and the single index and the reflectance follow from the mean electronic permittivity. The principal indices are listed lowest first, and the birefringence is their spread.", "Tensors have x along a and y in the plane of a and b, and a Born tensor is that of the atom at its site's listed position, with a row for each direction of the field. An element's sites are numbered in the structure's order.", "The structure's stability wasn't tested in HSE06.", "The remaining notes are on the crystal's structure and ground state.", "r²SCAN can choose the wrong magnetic order, or give one to a crystal that really has none."], "caution": "Some of these results are doubtful; see the notes after them.", "values": {"electronic_permittivity": 2.45, "refractive_index": 1.57, "principal_refractive_indices": [1.554, 1.554, 1.591], "birefringence": 0.037, "reflectance_below_the_gap": 0.049, "electronic_polarisability_Å3_per_formula_unit": 7.53, "electronic_permittivity_tensor": [[2.41, 0, 0], [0, 2.41, 0], [0, 0, 2.53]], "born_charges_e": [{"site": "Li", "mean": 1.21, "tensor": [[1.19, 0.08, 0], [0.08, 1.19, 0], [0, 0, 1.25]]}, {"site": "Ru", "mean": 3.86, "tensor": [[3.8, 0.5, 0], [0.5, 3.8, 0], [0, 0, 3.99]]}, {"site": "F1", "mean": -1.08, "tensor": [[-1.33, -0.78, 0], [-0.78, -1.33, 0], [0, 0, -0.58]]}, {"site": "F2", "mean": -1.03, "tensor": [[-0.88, -0.29, -0.43], [-0.29, -0.88, -0.43], [-0.43, -0.43, -1.33]]}]}, "structure": {"cell": {"a": 4.601, "c": 9.136}, "sites": [["Li", "4e", 0, 0, 0.3317], ["Ru", "2a", 0, 0, 0], ["F", "4f", 0.2907, 0.2907, 0], ["F", "8j", 0.3039, 0.3039, 0.3392]], "relaxed_in": "r²SCAN", "starting_structure": "a calculated one from the Materials Project"}, "ground_state": {"method": "r²SCAN", "program": "dft", "energy_above_hull_meV_per_atom": 0, "magnetic_order": "antiferromagnetic"}, "notes_on_the_results": {"notes": ["Where the gap without exact exchange is narrow or closed, as it is here, HSE06's electronic permittivity can be far off.", "The remaining notes are on the crystal's structure and ground state.", "Without a U, the gap in r²SCAN of a compound with moments on an open d shell can be several times too narrow.", "The ground state leaves out spin–orbit coupling, which is strong on Ru, and can change or remove the moments, and with them the order and any gap."]}, "run_times": {"this_property": ["HSE06 single point (36 atoms, 36 k-points, spin-polarised): 2.0 min on 16 vCPUs (Intel Xeon).", "HSE06 DFPT permittivity and Born charges with their ground state (36 atoms, 36 k-points, further k-points of its own for the field's response, spin-polarised): 8.4 min on 32 vCPUs (Intel Xeon).", "Together these used 5.0 vCPU-hours."]}}